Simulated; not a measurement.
{"material": "amorphous SiO₂/largely crystalline HfO₂ with an oxide layer of 50% Ge and 50% Ra", "family": "dipole layers between amorphous silica and largely crystalline hafnia", "design": {"dopant": "Ra", "codopant": "Ge", "share": 50}, "added_cations_1e14_per_cm2": {"Ge": 3.63, "Ra": 3.63}, "method": "Learned potentials made this structure. NEP89 quenched the two films, and PET-MAD relaxed them, and then, with every mass set to 25 u, melted the middle of the stack at 5000 K, held it at 3200 K for 4.5 ps, cooled it to 1400 K in 9 ps and then to 100 K, and relaxed it. r²SCAN at 500 eV (PAW, Γ point, dipole correction) then relaxed it for up to 12 steps, towards 0.12 eV/Å. Atoms tagged 0 stayed where the potentials put them, and those tagged 2 moved as one body. The undoped stacks' and crystalline oxides' values were calculated beforehand in the DFT code, with the same PAW files. A threshold shift is the vacuum step of a blank, which is the same stack with a layer of HfO₂, less this stack's.", "check_against_measurements": "This method missed its check: for six elements, differences between mean shifts were 0.32 V off, where 0.25 was allowed and predicting no change gives 0.44. That supports a large change's direction, and not its size. The other quantities are unchecked. No measured shift was compared for Ge. No measured shift was compared for Ra.", "limits": "There is no silicon channel, gate metal or fixed charge, and the layer was put at the interface by hand. The potentials have no explicit long-range electrostatics. PET-MAD's energies favour large dipoles more than r²SCAN's do, so it probably exaggerates differences between layers. The slab's free faces can set its gap. The melt's height is fixed by an assumed volume for each oxide, which the added thickness mostly repeats.", "note": "This is one small glass. Its step scatters from glass to glass by 0.6 to 1.2 V, depending on the layer, so only the mean of many is a prediction. A state's shares are as the DFT code divides it among the atoms, and another division would give other shares.", "zero_of_the_shifts": "The blank only adds HfO₂ to HfO₂, which should shift nothing, yet its vacuum step lies 0.26 ± 0.05 V from that of the stack with no layer, for an unknown cause. So the zero of these shifts is unsure by about that much, and those from the blank were mostly more negative than the measured ones.", "threshold_shift_of_all_cells_V": {"mean": -0.895, "standard_error": 0.082, "cells": 118, "mean_from_the_stack_with_no_layer": -0.644}, "r2SCAN": {"vacuum_step_hafnia_less_silica_eV": -0.927, "slab_gap_eV": 3.753, "highest_filled_state_shares": {"Si": 0.0, "O": 0.96, "Hf": 0.04, "Ge": 0.0, "Ra": 0.0}, "lowest_empty_state_shares": {"Si": 0.0, "O": 0.47, "Hf": 0.53, "Ge": 0.0, "Ra": 0.0}, "threshold_shift_V": -1.048, "largest_force_left_eV_per_angstrom": 0.065, "dopants": {"Ge": {"effective_coordination_number": 3.97, "oxygen_bond_angstrom": 1.752, "share_of_its_oxygens_on_Si": 0.47, "share_of_its_oxygens_on_Hf": 0.47}, "Ra": {"effective_coordination_number": 6.36, "oxygen_bond_angstrom": 2.835, "share_of_its_oxygens_on_Si": 0.23, "share_of_its_oxygens_on_Hf": 0.81}}, "Si_O_Si_bridges": 43, "oxygens_on_one_Si": 10, "O_O_bonds": 0}, "structure_from_the_learned_potentials": {"cell_angstrom": [10.5, 10.5, 30.0], "elements": "Si Si O O O Si O Si Si O O Si O O Si O O O O O O Si O O Si Si Si Si O O O Si O O O O Si O Si O O O O O Si O O O Si O O Si O Si O O Si O O O Si O Si O O O O O Si O Si O O O O Hf O Hf O Hf O O Hf O Hf Hf O O Hf O O O Hf O Hf O Hf O O O Hf O Hf O Hf Hf O Hf O O O O O O O O O O O O Hf O O O O Hf Hf O O Hf O O O Hf Hf Hf O Hf O O Hf O O O O O Ge Ra Ra Ge O Ge O O Ra Ge O O O O Ra O O O", "tags": "01101100010001111011011010111101100111011111110010010011101000001100010021211111222212222112121221111122111221211121212122121212122221222111221111111111111111111111", "positions_angstrom": [[5.265, 9.789, 6.388], [7.556, 5.78, 9.424], [0.744, 7.463, 14.371], [4.364, 3.748, 6.793], [8.64, 5.302, 10.539], [5.706, 3.105, 14.861], [2.082, 4.79, 7.444], [4.171, 7.804, 8.401], [0.012, 1.104, 7.115], [3.555, 0.695, 12.765], [4.382, 6.175, 8.121], [0.307, 8.926, 6.123], [2.952, 1.602, 7.598], [8.918, 0.54, 10.75], [9.592, 8.012, 11.566], [9.625, 2.909, 10.927], [3.023, 7.584, 12.731], [5.263, 8.869, 7.766], [0.6, 4.816, 11.636], [9.798, 9.463, 12.407], [6.665, 4.502, 8.914], [4.421, 7.93, 13.442], [1.768, 2.927, 9.323], [0.81, 10.486, 6.227], [9.941, 0.499, 12.013], [8.231, 9.89, 6.36], [3.121, 10.348, 14.078], [5.239, 7.101, 10.99], [6.583, 4.113, 15.829], [0.963, 0.947, 11.827], [0.596, 0.721, 8.613], [8.436, 2.0, 10.34], [4.768, 6.515, 14.205], [3.448, 6.298, 5.752], [4.139, 8.991, 5.462], [8.522, 7.333, 12.485], [2.541, 1.309, 11.652], [8.046, 2.256, 8.782], [2.056, 1.378, 8.931], [4.324, 9.24, 14.396], [9.332, 8.201, 9.971], [1.814, 9.562, 13.526], [6.557, 6.826, 10.141], [5.076, 3.931, 13.64], [1.494, 8.024, 13.045], [2.696, 2.903, 11.803], [1.498, 8.148, 5.332], [10.365, 4.466, 8.92], [9.998, 4.431, 10.507], [6.758, 9.815, 5.702], [2.825, 8.132, 7.543], [6.642, 2.964, 9.302], [8.307, 6.558, 8.213], [2.994, 7.885, 5.935], [4.182, 7.872, 10.017], [2.885, 0.738, 10.166], [4.28, 5.252, 13.196], [8.932, 0.849, 6.752], [0.692, 7.605, 11.718], [9.318, 9.075, 5.434], [3.603, 5.219, 7.013], [0.397, 2.699, 7.004], [4.455, 2.186, 7.4], [5.073, 0.924, 6.562], [4.711, 5.711, 11.691], [2.704, 5.046, 13.454], [5.297, 2.321, 8.798], [10.45, 8.149, 7.542], [1.056, 3.74, 8.113], [5.513, 8.131, 12.261], [9.045, 8.014, 8.371], [8.076, 9.159, 7.793], [2.102, 5.703, 24.608], [4.45, 0.299, 18.203], [9.097, 5.703, 24.604], [3.448, 1.78, 17.414], [0.671, 9.478, 18.854], [3.781, 6.625, 20.648], [0.934, 2.93, 14.028], [7.428, 1.612, 20.815], [9.09, 2.894, 24.664], [2.096, 0.453, 24.614], [0.348, 1.745, 24.242], [0.352, 0.491, 22.658], [7.183, 5.289, 20.299], [9.104, 9.582, 23.144], [9.102, 0.454, 24.616], [0.348, 3.217, 22.856], [3.849, 6.993, 24.24], [9.55, 1.598, 20.419], [5.776, 7.022, 20.283], [5.599, 8.143, 24.667], [7.124, 8.713, 19.995], [5.595, 0.452, 24.6], [3.928, 10.485, 20.217], [7.357, 0.486, 22.658], [2.1, 4.33, 23.137], [7.472, 3.28, 19.801], [3.168, 6.081, 18.879], [6.968, 2.554, 10.875], [3.949, 3.21, 20.275], [5.588, 9.575, 21.061], [9.095, 4.328, 23.138], [7.335, 5.739, 22.658], [1.816, 7.846, 18.739], [8.668, 6.811, 17.835], [2.698, 0.71, 15.361], [5.592, 4.333, 23.141], [2.102, 2.895, 24.665], [1.709, 7.216, 20.808], [2.099, 8.145, 24.666], [9.277, 9.168, 21.032], [2.094, 10.004, 21.099], [2.722, 1.668, 19.617], [7.354, 8.463, 22.855], [4.277, 3.351, 18.318], [5.595, 5.701, 24.619], [3.589, 8.514, 19.539], [3.837, 0.484, 22.653], [9.207, 4.977, 21.034], [5.6, 9.574, 23.137], [5.592, 2.893, 24.665], [2.12, 8.089, 16.735], [3.85, 8.46, 22.847], [9.715, 7.951, 16.58], [3.844, 1.744, 24.234], [10.228, 6.868, 20.953], [3.846, 3.207, 22.84], [5.36, 4.567, 21.006], [7.349, 6.992, 24.242], [0.352, 8.463, 22.845], [0.354, 5.74, 22.653], [7.342, 3.213, 22.846], [0.228, 10.498, 20.473], [0.352, 6.997, 24.236], [2.101, 9.581, 23.139], [3.854, 5.736, 22.656], [0.714, 1.534, 15.464], [1.449, 2.19, 17.13], [7.434, 0.186, 19.5], [7.345, 1.747, 24.236], [9.104, 8.143, 24.668], [0.072, 6.582, 18.928], [8.371, 7.074, 20.011], [8.644, 4.235, 14.041], [4.738, 2.317, 15.851], [8.52, 2.496, 14.265], [5.088, 6.741, 17.178], [0.326, 3.704, 19.128], [0.675, 8.479, 15.842], [9.285, 4.961, 16.871], [8.134, 5.022, 15.571], [9.276, 1.287, 13.273], [5.313, 1.711, 20.662], [8.01, 8.844, 14.44], [1.604, 3.896, 12.745], [7.145, 5.505, 18.349], [9.219, 2.069, 15.817], [2.397, 4.321, 20.99], [7.562, 6.644, 15.766], [7.002, 1.849, 17.536], [0.149, 10.121, 15.51], [7.211, 8.325, 18.054], [6.817, 2.016, 14.297]]}, "structure_after_r2SCAN": {"cell_angstrom": [10.5, 10.5, 30.0], "elements": "Si Si O O O Si O Si Si O O Si O O Si O O O O O O Si O O Si Si Si Si O O O Si O O O O Si O Si O O O O O Si O O O Si O O Si O Si O O Si O O O Si O Si O O O O O Si O Si O O O O Hf O Hf O Hf O O Hf O Hf Hf O O Hf O O O Hf O Hf O Hf O O O Hf O Hf O Hf Hf O Hf O O O O O O O O O O O O Hf O O O O Hf Hf O O Hf O O O Hf Hf Hf O Hf O O Hf O O O O O Ge Ra Ra Ge O Ge O O Ra Ge O O O O Ra O O O", "tags": "01101100010001111011011010111101100111011111110010010011101000001100010021211111222212222112121221111122111221211121212122121212122221222111221111111111111111111111", "positions_angstrom": [[5.265, 9.789, 6.388], [7.551, 5.78, 9.43], [0.581, 7.366, 14.399], [4.364, 3.748, 6.793], [8.634, 5.275, 10.529], [5.588, 2.992, 14.897], [2.082, 4.79, 7.444], [4.171, 7.804, 8.401], [0.012, 1.104, 7.115], [3.449, 0.548, 12.782], [4.382, 6.175, 8.121], [0.307, 8.926, 6.123], [2.952, 1.602, 7.598], [8.895, 0.499, 10.693], [9.48, 7.96, 11.577], [9.642, 2.868, 10.866], [2.89, 7.471, 12.767], [5.263, 8.869, 7.766], [0.573, 4.764, 11.66], [9.611, 9.398, 12.439], [6.665, 4.502, 8.914], [4.292, 7.823, 13.459], [1.784, 2.93, 9.312], [0.81, 10.486, 6.227], [9.834, 0.414, 12.023], [8.231, 9.89, 6.36], [3.002, 10.233, 14.119], [5.199, 7.045, 11.008], [6.449, 3.979, 15.895], [0.876, 0.803, 11.84], [0.596, 0.721, 8.613], [8.435, 1.97, 10.316], [4.677, 6.414, 14.207], [3.448, 6.298, 5.752], [4.139, 8.991, 5.462], [8.385, 7.234, 12.421], [2.448, 1.189, 11.679], [8.03, 2.248, 8.761], [2.056, 1.378, 8.931], [4.202, 9.119, 14.434], [9.298, 8.193, 9.968], [1.69, 9.454, 13.577], [6.522, 6.799, 10.148], [5.042, 3.833, 13.636], [1.364, 7.924, 13.095], [2.594, 2.781, 11.833], [1.498, 8.148, 5.332], [10.365, 4.466, 8.92], [9.991, 4.407, 10.508], [6.758, 9.815, 5.702], [2.825, 8.132, 7.543], [6.643, 2.965, 9.304], [8.307, 6.558, 8.213], [2.994, 7.885, 5.935], [4.165, 7.844, 10.016], [2.831, 0.694, 10.171], [4.239, 5.15, 13.189], [8.932, 0.849, 6.752], [0.573, 7.56, 11.746], [9.318, 9.075, 5.434], [3.603, 5.219, 7.013], [0.397, 2.699, 7.004], [4.455, 2.186, 7.4], [5.073, 0.924, 6.562], [4.66, 5.64, 11.682], [2.669, 4.918, 13.469], [5.297, 2.321, 8.798], [10.45, 8.149, 7.542], [1.056, 3.74, 8.113], [5.401, 8.058, 12.295], [9.045, 8.014, 8.371], [8.076, 9.159, 7.793], [1.872, 5.636, 24.682], [4.24, 0.255, 18.271], [8.868, 5.636, 24.678], [3.275, 1.738, 17.464], [0.472, 9.424, 18.899], [3.527, 6.538, 20.709], [0.823, 2.842, 14.041], [7.19, 1.5, 20.869], [8.861, 2.826, 24.738], [1.867, 0.385, 24.688], [0.119, 1.677, 24.316], [0.123, 0.424, 22.732], [6.971, 5.176, 20.347], [8.875, 9.515, 23.218], [8.873, 0.387, 24.69], [0.118, 3.15, 22.93], [3.62, 6.926, 24.314], [9.309, 1.491, 20.49], [5.527, 6.909, 20.295], [5.37, 8.075, 24.741], [6.828, 8.585, 19.989], [5.366, 0.385, 24.674], [3.697, 10.414, 20.27], [7.128, 0.418, 22.732], [1.871, 4.263, 23.211], [7.229, 3.165, 19.869], [2.899, 5.994, 18.955], [6.98, 2.544, 10.865], [3.732, 3.133, 20.328], [5.342, 9.489, 21.133], [8.866, 4.261, 23.212], [7.106, 5.672, 22.732], [1.599, 7.769, 18.788], [8.461, 6.729, 17.875], [2.571, 0.615, 15.38], [5.363, 4.265, 23.215], [1.872, 2.828, 24.739], [1.471, 7.164, 20.885], [1.87, 8.078, 24.74], [9.091, 9.072, 21.108], [1.872, 9.959, 21.176], [2.498, 1.624, 19.657], [7.125, 8.396, 22.929], [4.101, 3.307, 18.368], [5.365, 5.633, 24.693], [3.347, 8.44, 19.619], [3.608, 0.416, 22.727], [8.979, 4.901, 21.099], [5.371, 9.507, 23.211], [5.363, 2.826, 24.739], [1.913, 7.982, 16.789], [3.621, 8.392, 22.921], [9.515, 7.87, 16.605], [3.615, 1.676, 24.308], [9.99, 6.796, 21.008], [3.617, 3.14, 22.913], [5.137, 4.485, 21.077], [7.119, 6.925, 24.316], [0.123, 8.396, 22.919], [0.125, 5.673, 22.727], [7.113, 3.146, 22.92], [0.003, 10.412, 20.532], [0.123, 6.929, 24.31], [1.872, 9.514, 23.213], [3.624, 5.669, 22.73], [0.585, 1.443, 15.496], [1.291, 2.129, 17.149], [7.186, 0.071, 19.561], [7.116, 1.679, 24.31], [8.875, 8.076, 24.742], [-0.157, 6.522, 19.0], [8.131, 7.013, 20.077], [8.481, 4.138, 14.087], [4.554, 2.262, 15.863], [8.384, 2.4, 14.282], [4.859, 6.366, 17.201], [0.12, 3.611, 19.19], [0.485, 8.381, 15.877], [9.144, 4.886, 16.917], [7.984, 4.915, 15.628], [9.132, 1.276, 13.198], [5.06, 1.624, 20.74], [7.827, 8.695, 14.434], [1.529, 3.795, 12.778], [6.997, 5.379, 18.41], [9.095, 1.956, 15.813], [2.197, 4.266, 21.067], [7.369, 6.52, 15.806], [6.841, 1.696, 17.562], [0.004, 10.033, 15.528], [6.966, 8.188, 18.065], [6.69, 1.879, 14.365]]}, "run_times": ["melt and quench of 2 cells with the learned potential PET-MAD, 64 runs (164 atoms): 2,034 to 4,594 s each on 4 vCPUs (AMD EPYC, Intel Xeon).", "r²SCAN relaxation, 128 runs (164 atoms): 271 to 3,019 s each on 16 vCPUs (AMD EPYC, Intel Xeon).", "HSE06 single point, 4 runs (164 atoms): 438 to 837 s each on 16 vCPUs (AMD EPYC, Intel Xeon)."]}